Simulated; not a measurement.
{"material": "amorphous Y₀.₈Al₀.₂O₁.₅ on GaAs", "family": "amorphous insulators on silicon, germanium and other cubic channels", "design": {"channel": "GaAs", "host": "Y", "guest": "Al", "share": 0.2, "nitrogen": 0}, "what": "one cell of amorphous Y₀.₈Al₀.₂O₁.₅", "formula": "Al8Y32O60", "method": "Quenched from the melt with the learned potential PET-MAD, which also gave the vibrations, and relaxed with its cell in r²SCAN (our DFT code). The gap with vibrations is from one snapshot, so its difference from the gap at rest is noisy. A gap is at Γ. It passes over one filled level for every 20 anions, and up to as many empty ones that are spread over fewer than ten atoms. The optical permittivity is from r²SCAN in VASP.", "check_against_measurements": {"summary": "This method failed its check, against internal photoemission from one group on 12 channels and photoemission from seven groups on silicon. Between channels, a change in the insulator's conduction edge over the channel's valence edge was 0.68 eV off (root mean square), where 0.5 was allowed and predicting no change gives 0.70. A change of insulator was 0.69 eV off for electrons, against 0.64, and 0.87 for holes, against 0.92. Without silica, both were about twice as far off as predicting no change. Against internal photoemission, the conduction edges of insulators other than silica lay 0.5 eV too low on silicon, on average, and 0.5 eV too high on germanium. Barriers for holes were 0.7 eV too high on average, and Al₂O₃'s and HfO₂'s on silicon 0.9 to 2.3 eV too high. Nine of the alloy channels weren't compared, SiGe among them. The channel's gap, which the barrier for electrons subtracts, is unchecked, as are the density, the permittivity and the bonds.", "properties": {}}, "caveats": ["By our own rule, a cell is partly crystallised if its cations' strongest Bragg peak is over half a perfect crystal's. Glassy ones have 0.15 to 0.4 of it, and some lie between.", "The hybrid's gaps of these glasses can miss those of real films by about 2 eV either way. Silica's is 9.9 eV against a measured 8.9 (Afanas'ev and Stesmans, 2000)."], "quench_ps": 13.8, "partly_crystallised": false, "density_g_cm3": 4.573, "optical_permittivity_zz": 3.563, "gap_ev": {"r2scan": 4.048, "hse06": 5.049, "dielectric_dependent_pbe0": 6.063, "dielectric_dependent_pbe0_with_vibrations": 5.699}, "cations": {"Al": {"anions_around": 4.25, "median_bond_angstrom": 1.783}, "Y": {"anions_around": 6.062, "median_bond_angstrom": 2.286}}, "largest_force_left_ev_angstrom": 0.023, "structure_from_learned_potential": {"lattice_angstrom": [[11.393, 0.0, 0.0], [0.0, 11.393, 0.0], [0.0, 0.0, 11.393]], "sites_fractional": [["O", 0.9668, 0.8597, 0.4883], ["Y", 0.7212, 0.5882, 0.2898], ["Y", 0.233, 0.9702, 0.6943], ["Y", 0.8875, 0.0249, 0.4114], ["O", 0.3274, 0.0919, 0.8276], ["O", 0.3003, 0.0291, 0.532], ["O", 0.1583, 0.6038, 0.8034], ["Y", 0.0093, 0.9723, 0.8936], ["Al", 0.3099, 0.1578, 0.1917], ["Y", 0.6552, 0.5098, 0.8981], ["O", 0.1696, 0.6058, 0.159], ["O", 0.5477, 0.9834, 0.6171], ["Y", 0.7604, 0.1708, 0.95], ["Y", 0.5252, 0.325, 0.0926], ["O", 0.933, 0.1061, 0.009], ["O", 0.3906, 0.2855, 0.226], ["O", 0.5204, 0.2571, 0.6523], ["O", 0.6843, 0.1999, 0.14], ["Y", 0.2759, 0.3838, 0.6315], ["O", 0.4228, 0.8058, 0.0445], ["Y", 0.3263, 0.9251, 0.3673], ["Al", 0.9092, 0.8588, 0.6414], ["O", 0.0965, 0.1017, 0.7767], ["O", 0.6184, 0.4234, 0.2316], ["O", 0.1735, 0.5098, 0.5341], ["Y", 0.3519, 0.5474, 0.8621], ["O", 0.8971, 0.7172, 0.2505], ["Y", 0.4894, 0.1999, 0.8277], ["O", 0.1626, 0.9404, 0.0147], ["Y", 0.1147, 0.6776, 0.6208], ["O", 0.1109, 0.2655, 0.5153], ["O", 0.7211, 0.4753, 0.7241], ["Y", 0.0033, 0.4287, 0.4445], ["O", 0.4696, 0.7856, 0.3692], ["O", 0.6225, 0.7005, 0.1654], ["O", 0.1118, 0.3551, 0.7524], ["O", 0.4796, 0.1363, 0.0212], ["Y", 0.348, 0.9709, 0.9886], ["O", 0.9379, 0.5102, 0.8498], ["O", 0.753, 0.6618, 0.9475], ["O", 0.8522, 0.1512, 0.5535], ["Y", 0.2015, 0.2358, 0.8885], ["Y", 0.4295, 0.6898, 0.1984], ["O", 0.6807, 0.1143, 0.7804], ["Y", 0.0439, 0.1151, 0.1701], ["O", 0.3791, 0.5371, 0.6685], ["Al", 0.0884, 0.4753, 0.8495], ["O", 0.5216, 0.6269, 0.8699], ["O", 0.5574, 0.749, 0.6067], ["Al", 0.71, 0.9707, 0.7248], ["O", 0.5083, 0.0228, 0.3702], ["O", 0.6283, 0.258, 0.4383], ["Y", 0.8252, 0.8661, 0.1543], ["O", 0.3509, 0.3454, 0.8281], ["O", 0.2059, 0.1378, 0.3074], ["O", 0.3684, 0.0159, 0.1834], ["O", 0.8537, 0.2769, 0.799], ["O", 0.6811, 0.9467, 0.053], ["O", 0.3724, 0.5528, 0.3399], ["Y", 0.4196, 0.6491, 0.516], ["O", 0.0124, 0.6288, 0.446], ["O", 0.2445, 0.7904, 0.2643], ["O", 0.882, 0.7029, 0.6669], ["O", 0.3643, 0.8544, 0.7652], ["O", 0.923, 0.1809, 0.2984], ["Y", 0.6221, 0.8823, 0.451], ["Y", 0.5767, 0.0419, 0.1823], ["Y", 0.5998, 0.7819, 0.9744], ["Y", 0.9063, 0.7052, 0.8605], ["O", 0.062, 0.8559, 0.7135], ["Al", 0.9139, 0.7379, 0.4038], ["Y", 0.7596, 0.2848, 0.2973], ["O", 0.6249, 0.3219, 0.9263], ["Al", 0.2078, 0.2659, 0.3955], ["O", 0.2108, 0.2006, 0.0798], ["Y", 0.7057, 0.6271, 0.5973], ["O", 0.1536, 0.3896, 0.313], ["O", 0.6172, 0.874, 0.8062], ["Al", 0.5032, 0.8596, 0.7047], ["Y", 0.4636, 0.1336, 0.5177], ["O", 0.7618, 0.7166, 0.437], ["Y", 0.1035, 0.7946, 0.1352], ["O", 0.9004, 0.3938, 0.6032], ["O", 0.9926, 0.9436, 0.2306], ["O", 0.2511, 0.749, 0.5094], ["O", 0.5951, 0.5411, 0.4617], ["O", 0.7387, 0.9614, 0.3078], ["O", 0.8534, 0.9196, 0.7857], ["Y", 0.1901, 0.6184, 0.3539], ["O", 0.4085, 0.4882, 0.0562], ["O", 0.9552, 0.8154, 0.0059], ["O", 0.3453, 0.2932, 0.4683], ["Y", 0.9972, 0.2181, 0.6601], ["Y", 0.4925, 0.3974, 0.3782], ["Al", 0.8651, 0.4219, 0.7489], ["O", 0.1543, 0.4162, 0.9716], ["Y", 0.7098, 0.2613, 0.6256], ["O", 0.7713, 0.9246, 0.5843], ["O", 0.8474, 0.4476, 0.3332], ["Y", 0.2388, 0.4297, 0.1384]]}, "structure_after_r2scan": {"lattice_angstrom": [[11.375, 0.378, 0.144], [0.378, 11.385, -0.164], [0.144, -0.164, 11.291]], "sites_fractional": [["O", 0.9375, 0.8562, 0.4919], ["Y", 0.703, 0.5932, 0.2989], ["Y", 0.2145, 0.9274, 0.65], ["Y", 0.91, 0.0241, 0.3899], ["O", 0.3491, 0.1077, 0.8297], ["O", 0.2852, 0.0258, 0.5137], ["O", 0.1125, 0.6044, 0.8146], ["Y", 0.0203, 0.9723, 0.8835], ["Al", 0.3478, 0.1611, 0.1574], ["Y", 0.7001, 0.5125, 0.9071], ["O", 0.1894, 0.6096, 0.1567], ["O", 0.518, 0.9828, 0.6205], ["Y", 0.7787, 0.1895, 0.9457], ["Y", 0.5325, 0.3437, 0.1032], ["O", 0.9525, 0.117, 0.0], ["O", 0.3942, 0.2944, 0.2327], ["O", 0.5181, 0.2593, 0.6552], ["O", 0.6981, 0.2031, 0.1357], ["Y", 0.2788, 0.4005, 0.6432], ["O", 0.3705, 0.7633, 0.0172], ["Y", 0.3414, 0.9434, 0.3397], ["Al", 0.8876, 0.8549, 0.6495], ["O", 0.1103, 0.0851, 0.755], ["O", 0.6176, 0.4248, 0.2483], ["O", 0.1638, 0.5053, 0.5325], ["Y", 0.3725, 0.5803, 0.8725], ["O", 0.8617, 0.717, 0.2552], ["Y", 0.4889, 0.2253, 0.8402], ["O", 0.1766, 0.9675, 0.0034], ["Y", 0.088, 0.6627, 0.6216], ["O", 0.1109, 0.256, 0.4826], ["O", 0.7187, 0.4597, 0.7191], ["Y", 0.0056, 0.4244, 0.427], ["O", 0.476, 0.7957, 0.3844], ["O", 0.5921, 0.6658, 0.1547], ["O", 0.1061, 0.3527, 0.7441], ["O", 0.4715, 0.1703, 0.0405], ["Y", 0.3614, 0.9626, 0.9547], ["O", 0.9113, 0.4981, 0.8482], ["O", 0.7698, 0.6808, 0.9682], ["O", 0.866, 0.1273, 0.5527], ["Y", 0.1959, 0.2281, 0.8789], ["Y", 0.4056, 0.6588, 0.1862], ["O", 0.6753, 0.1172, 0.8019], ["Y", 0.0715, 0.1132, 0.1565], ["O", 0.3646, 0.5589, 0.6783], ["Al", 0.0683, 0.4658, 0.854], ["O", 0.5525, 0.6209, 0.8678], ["O", 0.5485, 0.7508, 0.6263], ["Al", 0.7003, 0.965, 0.7725], ["O", 0.5119, 0.037, 0.3741], ["O", 0.6463, 0.261, 0.4407], ["Y", 0.8507, 0.861, 0.1446], ["O", 0.3359, 0.3643, 0.8381], ["O", 0.241, 0.1345, 0.2845], ["O", 0.4008, 0.0025, 0.1553], ["O", 0.8613, 0.2649, 0.7818], ["O", 0.6808, 0.9232, 0.0734], ["O", 0.371, 0.5588, 0.3553], ["Y", 0.4151, 0.6673, 0.5192], ["O", 0.0038, 0.6277, 0.4363], ["O", 0.2538, 0.7915, 0.271], ["O", 0.8763, 0.6967, 0.6735], ["O", 0.3471, 0.8584, 0.7692], ["O", 0.9398, 0.1841, 0.2867], ["Y", 0.6225, 0.8888, 0.4647], ["Y", 0.5978, 0.0509, 0.1932], ["Y", 0.5978, 0.7711, 0.9953], ["Y", 0.9238, 0.7052, 0.865], ["O", 0.0409, 0.8499, 0.711], ["Al", 0.8924, 0.7339, 0.4063], ["Y", 0.7702, 0.2898, 0.2948], ["O", 0.638, 0.3398, 0.9369], ["Al", 0.2263, 0.2671, 0.3762], ["O", 0.2259, 0.2094, 0.0696], ["Y", 0.6938, 0.6215, 0.6119], ["O", 0.1617, 0.394, 0.3006], ["O", 0.5763, 0.898, 0.84], ["Al", 0.4908, 0.8697, 0.7153], ["Y", 0.4418, 0.1311, 0.5327], ["O", 0.746, 0.7143, 0.4537], ["Y", 0.1568, 0.8022, 0.1077], ["O", 0.9041, 0.3808, 0.5846], ["O", 0.0167, 0.9405, 0.221], ["O", 0.2274, 0.7546, 0.5322], ["O", 0.5862, 0.5443, 0.4757], ["O", 0.7523, 0.9671, 0.3109], ["O", 0.8429, 0.9106, 0.8203], ["Y", 0.1855, 0.6247, 0.3547], ["O", 0.4019, 0.4948, 0.0579], ["O", 0.9932, 0.8137, 0.0027], ["O", 0.3434, 0.299, 0.475], ["Y", 0.0136, 0.2076, 0.6347], ["Y", 0.4959, 0.3952, 0.3964], ["Al", 0.8669, 0.4083, 0.7313], ["O", 0.1099, 0.3988, 0.9807], ["Y", 0.7126, 0.2444, 0.6238], ["O", 0.7414, 0.9147, 0.6266], ["O", 0.8451, 0.4552, 0.324], ["Y", 0.2306, 0.4196, 0.1213]]}, "run_times": ["r²SCAN and HSE06 on the channel's crystal in our DFT code (8 atoms): 46 s on 16 vCPUs (Intel Xeon).", "melt, quench and vibrations of the glass with PET-MAD, 6 runs (100 atoms): 1,628 to 1,835 s each on 4 vCPUs (AMD EPYC, Intel Xeon).", "r²SCAN relaxation of the glass in our DFT code, 6 runs (100 atoms): 88 to 340 s each on 16 vCPUs (AMD EPYC, Intel Xeon).", "levels of the glass in our DFT code, once with HSE06 and twice with dielectric-dependent PBE0, 6 runs (100 atoms): 212 to 380 s each on 16 vCPUs (AMD EPYC, Intel Xeon).", "melt and quench of the insulator on the channel with PET-MAD, 10 runs (225 atoms): 539 to 1,290 s each on 16 vCPUs (AMD EPYC, Intel Xeon).", "r²SCAN relaxation of the stack in our DFT code, 10 runs (225 atoms): 206 to 502 s each on 16 vCPUs (AMD EPYC, Intel Xeon)."]}